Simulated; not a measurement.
{"formula": "TiRuSi", "space_group": "Pnma", "property": "orbital make-up of the electronic states", "method": {"name": "r²SCAN, with Löwdin's projections of the states", "program": "our DFT code", "known_error": "In our tests on 61 crystals, our DFT code and VASP agreed within 0.05 eV on a centre and 1 point on a share nine times in ten, but another choice of orbitals often changes a share by 10 to 60% of itself, and typically moves a centre by 0.1 eV, or by 0.3 for an early metal's d and 0.7 for a metal's p."}, "notes": ["Our DFT code projects the states on free atoms' orbitals, made orthogonal by Löwdin's method, and our own script averages over energy, so counts and shares are approximate.", "A shell's centre is the mean energy of the middle 80% of its filled states, over all its element's atoms, and its marks are the means around their 10% and 90% points. Its count includes its share of the bonds, so a formally empty shell has one too.", "Energies are from the Fermi level, and states are counted down to −12 eV, or −17 for Ti 3d and Si 3p. A shell may have gaps between its marks, so its centre is a mean and needn't be a level. Weight in a distant band can pull a mark far out, and the centre too.", "Densities of states are of both spins, and are converged to about 5%, except beside narrow peaks and in dips. Those at the Fermi level are averaged over about 0.1 eV, so beside a steep edge they take in its tail.", "The rest of the states lies in shells that aren't named, such as most elements' outer s, or in no orbital, as between the atoms. Most metals' empty p shells aren't projected on, so their neighbours' counts and shares take in part of that weight.", "The remaining notes are on the crystal's structure and ground state.", "The crystal lies 55 meV per atom above another structure of this formula, a measured one (COD 1523929) in space group Ima2.", "A real form can lie above another if it is made at high pressure or temperature. DFT can also misrank two forms, as r²SCAN puts rutile above anatase, and hcp Co above bcc."], "values": {"filled_shells": {"Ti 3d": {"electrons_per_atom": 2.8, "centre_eV": -2.01, "lower_mark_eV": -5.3, "upper_mark_eV": -0.5}, "Ru 4d": {"electrons_per_atom": 7.5, "centre_eV": -2.88, "lower_mark_eV": -5.3, "upper_mark_eV": -1.0}, "Si 3p": {"electrons_per_atom": 2.9, "centre_eV": -3.72, "lower_mark_eV": -5.6, "upper_mark_eV": -0.9}}, "states_at_the_fermi_level_per_eV_per_atom": 0.22, "mean_states_per_eV_per_atom_in_ranges_from_the_fermi_level": {"−1.5 to 0 eV": 0.8, "−0.3 to 0 eV": 0.25, "0 to 0.3 eV": 0.45, "0 to 1.5 eV": 0.77}, "shares_at_the_fermi_level_percent": {"Ti 3d": 54, "Ru 4d": 28, "Si 3p": 10, "the rest": 7}, "states_at_the_fermi_level_per_eV_per_atom_of_its_element": {"Ti 3d": 0.36, "Ru 4d": 0.19, "Si 3p": 0.07}}, "structure": {"cell": {"a": 6.122, "b": 3.973, "c": 7.114}, "sites": [["Ti", "4c", 0.0086, 0.25, 0.1922], ["Ru", "4c", 0.163, 0.25, 0.5559], ["Si", "4c", 0.2775, 0.25, 0.8796]], "relaxed_in": "r²SCAN", "starting_structure": "a calculated one from the Materials Project"}, "ground_state": {"method": "r²SCAN", "program": "our DFT code", "energy_above_hull_meV_per_atom": 55, "magnetic_order": "none"}, "notes_on_the_results": {"notes": ["Within 1.5 eV of the Fermi level the density of states, per eV and atom and averaged over about 0.1 eV, is highest (1.10) at +1.30 eV. Within 1.5 eV of the Fermi level it is lowest (0.18) at −0.10 eV."]}, "run_times": {"this_property": ["Our DFT code, r²SCAN single point with density of states (12 atoms, 270 k-points, 1,683-point k-mesh for the density of states): 20 s on 16 vCPUs (AMD EPYC)."]}}